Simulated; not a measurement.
{"material": "amorphous SiO₂/largely crystalline HfO₂ with an oxide layer of 75% Li and 25% Mo", "family": "dipole layers between amorphous silica and largely crystalline hafnia", "design": {"dopant": "Mo", "codopant": "Li", "share": 75}, "added_cations_1e14_per_cm2": {"Li": 5.44, "Mo": 1.81}, "method": "Learned potentials made this structure. NEP89 quenched the two films, and PET-MAD relaxed them, and then, with every mass set to 25 u, melted the middle of the stack at 5000 K, held it at 3200 K for 4.5 ps, cooled it to 1400 K in 9 ps and then to 100 K, and relaxed it. r²SCAN at 500 eV (PAW, Γ point, dipole correction) then relaxed it for up to 12 steps, towards 0.12 eV/Å. Atoms tagged 0 stayed where the potentials put them, and those tagged 2 moved as one body. The undoped stacks' and crystalline oxides' values were calculated beforehand in the DFT code, with the same PAW files. A threshold shift is the vacuum step of a blank, which is the same stack with a layer of HfO₂, less this stack's.", "check_against_measurements": "This method missed its check: for six elements, differences between mean shifts were 0.32 V off, where 0.25 was allowed and predicting no change gives 0.44. That supports a large change's direction, and not its size. The other quantities are unchecked. No measured shift was compared for Li. No measured shift was compared for Mo.", "limits": "There is no silicon channel, gate metal or fixed charge, and the layer was put at the interface by hand. The potentials have no explicit long-range electrostatics. PET-MAD's energies favour large dipoles more than r²SCAN's do, so it probably exaggerates differences between layers. The slab's free faces can set its gap. The melt's height is fixed by an assumed volume for each oxide, which the added thickness mostly repeats.", "note": "This is one small glass. Its step scatters from glass to glass by 0.6 to 1.2 V, depending on the layer, so only the mean of many is a prediction. A state's shares are as the DFT code divides it among the atoms, and another division would give other shares.", "zero_of_the_shifts": "The blank only adds HfO₂ to HfO₂, which should shift nothing, yet its vacuum step lies 0.26 ± 0.05 V from that of the stack with no layer, for an unknown cause. So the zero of these shifts is unsure by about that much, and those from the blank were mostly more negative than the measured ones.", "threshold_shift_of_all_cells_V": {"mean": -0.818, "standard_error": 0.082, "cells": 128, "mean_from_the_stack_with_no_layer": -0.553}, "r2SCAN": {"vacuum_step_hafnia_less_silica_eV": -1.232, "slab_gap_eV": 2.429, "highest_filled_state_shares": {"O": 0.94, "Si": 0.02, "Hf": 0.02, "Mo": 0.0, "Li": 0.02}, "lowest_empty_state_shares": {"O": 0.39, "Si": 0.03, "Hf": 0.0, "Mo": 0.58, "Li": 0.0}, "threshold_shift_V": 0.436, "largest_force_left_eV_per_angstrom": 0.093, "dopants": {"Li": {"effective_coordination_number": 2.88, "oxygen_bond_angstrom": 1.928, "share_of_its_oxygens_on_Si": 0.6, "share_of_its_oxygens_on_Hf": 0.67}, "Mo": {"effective_coordination_number": 3.69, "oxygen_bond_angstrom": 1.765, "share_of_its_oxygens_on_Si": 0.25, "share_of_its_oxygens_on_Hf": 0.38}}, "Si_O_Si_bridges": 40, "oxygens_on_one_Si": 16, "O_O_bonds": 0}, "structure_from_the_learned_potentials": {"cell_angstrom": [10.5, 10.5, 28.0], "elements": "O Si O O Si O O O Si O O O Si Si O O Si O O Si Si Si O O O O O O O Si Si O O Si O Si Si O Si O O O O O O O Si O O Si O Si O Si O Si O O O Si O O O Si O O Si Si O O O O O O Hf O O Hf O Hf O Hf O O Hf O O O O O O Hf O O Hf Hf O O Hf O Hf O O O O O O Hf Hf Hf O Hf O Hf Hf O Hf O O O O Hf O O O Hf Hf O O Hf O O O Hf O O Hf O O O Hf O O O O O Mo Li Li Mo O Li O O Li Li Li O O O O", "tags": "11101001111001111000000001101101110011010000100011111010011010010000101122212222121121212211212111112211211111222112112211221221122212111222122111111111111111111", "positions_angstrom": [[9.265, 9.547, 10.292], [10.466, 10.299, 11.06], [5.974, 6.154, 8.978], [5.727, 4.44, 7.207], [5.831, 8.407, 10.967], [9.86, 3.636, 5.807], [4.069, 10.345, 7.546], [4.157, 5.869, 14.016], [0.356, 10.379, 13.935], [6.916, 3.904, 9.622], [3.59, 3.355, 14.495], [3.89, 1.062, 5.204], [5.192, 7.603, 5.992], [6.169, 1.087, 10.745], [0.81, 4.318, 12.577], [3.31, 5.654, 8.938], [1.714, 5.988, 9.081], [2.062, 2.992, 5.556], [9.553, 6.292, 5.965], [6.739, 4.906, 8.365], [4.602, 10.347, 6.001], [10.162, 10.208, 6.433], [0.714, 2.523, 7.744], [4.682, 3.587, 5.119], [3.867, 2.398, 7.462], [2.799, 7.611, 15.735], [9.775, 9.466, 14.719], [0.279, 1.008, 5.636], [8.981, 2.401, 9.043], [8.389, 8.594, 9.316], [3.622, 2.554, 5.842], [1.763, 7.368, 9.895], [2.373, 7.144, 12.493], [4.723, 4.56, 14.727], [6.201, 0.14, 6.168], [4.479, 6.776, 8.835], [1.258, 7.586, 11.412], [0.446, 1.11, 10.185], [4.22, 1.172, 8.488], [5.112, 1.768, 11.85], [7.399, 4.626, 5.231], [4.439, 8.884, 5.294], [8.222, 4.952, 7.678], [5.248, 6.187, 5.197], [5.662, 1.37, 9.222], [1.017, 6.368, 7.673], [5.783, 4.693, 5.615], [9.318, 7.638, 8.301], [0.897, 4.849, 9.9], [0.066, 4.961, 11.35], [0.11, 6.497, 15.317], [10.485, 5.162, 16.198], [10.149, 0.364, 12.532], [8.778, 4.847, 6.132], [4.511, 4.565, 16.44], [7.301, 9.563, 6.671], [8.658, 9.953, 5.892], [10.435, 6.612, 11.562], [5.256, 8.024, 12.416], [10.303, 7.266, 7.057], [7.507, 1.947, 11.152], [10.142, 0.188, 7.987], [4.367, 7.405, 7.362], [8.204, 3.153, 10.236], [7.586, 9.566, 8.274], [0.325, 8.695, 6.403], [10.347, 1.604, 8.755], [0.586, 2.57, 6.128], [9.125, 4.168, 11.08], [6.732, 8.081, 6.269], [7.298, 7.908, 10.335], [4.626, 7.994, 9.915], [8.752, 9.449, 20.866], [5.252, 6.726, 21.065], [1.753, 8.2, 22.451], [10.464, 5.297, 19.324], [3.494, 1.804, 22.875], [10.499, 0.364, 21.345], [5.245, 4.197, 20.869], [10.499, 5.613, 21.352], [3.265, 3.851, 11.372], [5.254, 8.2, 22.456], [3.283, 5.197, 19.078], [1.283, 10.352, 16.92], [7.0, 0.362, 21.352], [0.525, 1.301, 14.734], [6.998, 1.802, 22.88], [2.242, 1.569, 12.546], [0.002, 9.495, 22.818], [1.75, 6.726, 21.063], [8.904, 0.786, 17.106], [0.139, 1.63, 16.696], [1.749, 1.476, 21.059], [1.249, 7.831, 17.839], [8.746, 2.949, 22.456], [1.422, 4.022, 18.811], [3.5, 0.308, 19.22], [4.167, 9.993, 14.27], [2.945, 6.731, 17.529], [10.185, 2.891, 18.449], [1.747, 2.948, 22.452], [7.005, 9.496, 22.828], [1.926, 2.514, 17.415], [4.752, 1.126, 16.435], [3.502, 7.056, 22.875], [5.115, 6.584, 17.844], [4.416, 2.816, 18.352], [5.214, 0.972, 18.457], [5.523, 8.159, 18.978], [3.716, 7.867, 13.811], [10.499, 1.801, 22.876], [3.5, 5.613, 21.35], [8.751, 6.726, 21.064], [1.838, 9.565, 18.691], [3.58, 2.695, 16.39], [8.749, 1.479, 21.063], [8.73, 9.844, 18.569], [9.368, 8.652, 17.117], [3.504, 9.498, 22.827], [0.003, 7.054, 22.879], [0.05, 10.447, 19.278], [0.618, 8.385, 15.855], [5.257, 9.447, 20.87], [5.25, 1.475, 21.066], [6.991, 3.482, 17.777], [8.753, 8.2, 22.453], [6.999, 5.611, 21.353], [5.4, 9.57, 17.522], [6.878, 10.499, 14.96], [3.499, 0.362, 21.349], [6.99, 4.244, 22.83], [1.756, 9.447, 20.866], [6.194, 4.002, 14.447], [5.246, 2.95, 22.455], [7.051, 5.479, 19.313], [7.448, 8.237, 18.841], [5.395, 4.618, 18.475], [8.741, 4.199, 20.872], [7.004, 7.052, 22.881], [1.747, 4.197, 20.869], [8.662, 4.209, 18.717], [10.492, 4.244, 22.826], [3.495, 4.247, 22.827], [1.437, 5.192, 17.113], [6.128, 10.032, 11.005], [10.4, 3.632, 15.658], [5.406, 9.798, 15.51], [7.383, 3.803, 15.896], [0.516, 3.034, 13.859], [3.322, 2.155, 11.4], [3.426, 8.174, 18.906], [2.515, 5.121, 12.898], [6.985, 0.46, 19.241], [5.516, 8.071, 15.272], [6.382, 2.74, 13.113], [8.464, 7.115, 17.623], [8.488, 9.955, 15.777], [1.085, 9.19, 11.386], [9.082, 5.331, 17.083], [1.593, 9.318, 14.134], [3.173, 1.257, 9.754]]}, "structure_after_r2SCAN": {"cell_angstrom": [10.5, 10.5, 28.0], "elements": "O Si O O Si O O O Si O O O Si Si O O Si O O Si Si Si O O O O O O O Si Si O O Si O Si Si O Si O O O O O O O Si O O Si O Si O Si O Si O O O Si O O O Si O O Si Si O O O O O O Hf O O Hf O Hf O Hf O O Hf O O O O O O Hf O O Hf Hf O O Hf O Hf O O O O O O Hf Hf Hf O Hf O Hf Hf O Hf O O O O Hf O O O Hf Hf O O Hf O O O Hf O O Hf O O O Hf O O O O O Mo Li Li Mo O Li O O Li Li Li O O O O", "tags": "11101001111001111000000001101101110011010000100011111010011010010000101122212222121121212211212111112211211111222112112211221221122212111222122111111111111111111", "positions_angstrom": [[9.26, 9.556, 10.277], [10.468, 10.297, 11.036], [5.976, 6.154, 8.973], [5.727, 4.44, 7.207], [5.855, 8.398, 10.944], [9.86, 3.636, 5.807], [4.069, 10.345, 7.546], [4.194, 5.859, 13.95], [0.368, 10.391, 13.887], [6.916, 3.899, 9.615], [3.715, 3.319, 14.397], [3.89, 1.062, 5.204], [5.192, 7.603, 5.992], [6.172, 1.076, 10.734], [0.827, 4.321, 12.548], [3.314, 5.651, 8.934], [1.719, 5.985, 9.073], [2.062, 2.992, 5.556], [9.553, 6.292, 5.965], [6.739, 4.906, 8.365], [4.602, 10.347, 6.001], [10.162, 10.208, 6.433], [0.714, 2.523, 7.744], [4.682, 3.587, 5.119], [3.867, 2.398, 7.462], [2.869, 7.616, 15.674], [9.801, 9.462, 14.667], [0.279, 1.008, 5.636], [8.977, 2.394, 9.034], [8.394, 8.593, 9.306], [3.622, 2.554, 5.842], [1.767, 7.364, 9.885], [2.37, 7.139, 12.473], [4.804, 4.56, 14.644], [6.201, 0.14, 6.168], [4.479, 6.776, 8.835], [1.254, 7.582, 11.398], [0.459, 1.11, 10.173], [4.22, 1.172, 8.488], [5.125, 1.746, 11.851], [7.399, 4.626, 5.231], [4.439, 8.884, 5.294], [8.222, 4.952, 7.678], [5.248, 6.187, 5.197], [5.666, 1.361, 9.211], [1.017, 6.368, 7.673], [5.783, 4.693, 5.615], [9.318, 7.638, 8.301], [0.896, 4.848, 9.883], [0.068, 4.959, 11.329], [0.206, 6.508, 15.224], [10.557, 5.182, 16.114], [10.139, 0.369, 12.496], [8.778, 4.847, 6.132], [4.572, 4.57, 16.342], [7.301, 9.563, 6.671], [8.658, 9.953, 5.892], [10.429, 6.61, 11.533], [5.289, 7.993, 12.382], [10.303, 7.266, 7.057], [7.512, 1.94, 11.136], [10.142, 0.188, 7.987], [4.367, 7.405, 7.362], [8.204, 3.151, 10.227], [7.586, 9.566, 8.274], [0.325, 8.695, 6.403], [10.347, 1.604, 8.755], [0.586, 2.57, 6.128], [9.127, 4.169, 11.06], [6.732, 8.081, 6.269], [7.313, 7.894, 10.316], [4.637, 8.001, 9.899], [8.807, 9.433, 20.784], [5.308, 6.71, 20.983], [1.809, 8.185, 22.369], [10.524, 5.294, 19.237], [3.55, 1.789, 22.793], [10.554, 0.348, 21.263], [5.301, 4.181, 20.787], [10.555, 5.597, 21.27], [3.269, 3.843, 11.331], [5.31, 8.184, 22.374], [3.334, 5.18, 18.99], [1.353, 10.353, 16.853], [7.056, 0.346, 21.27], [0.543, 1.308, 14.683], [7.054, 1.786, 22.798], [2.204, 1.591, 12.516], [0.058, 9.48, 22.736], [1.806, 6.71, 20.981], [8.957, 0.771, 17.036], [0.19, 1.63, 16.643], [1.804, 1.461, 20.977], [1.307, 7.832, 17.761], [8.802, 2.933, 22.374], [1.48, 4.022, 18.725], [3.548, 0.314, 19.135], [4.195, 9.934, 14.207], [2.998, 6.727, 17.462], [10.236, 2.902, 18.363], [1.802, 2.932, 22.37], [7.061, 9.48, 22.746], [2.0, 2.526, 17.319], [4.798, 1.093, 16.338], [3.557, 7.04, 22.793], [5.165, 6.58, 17.77], [4.523, 2.808, 18.235], [5.266, 0.946, 18.362], [5.574, 8.141, 18.912], [3.751, 7.846, 13.759], [10.554, 1.785, 22.794], [3.556, 5.597, 21.268], [8.807, 6.711, 20.982], [1.902, 9.557, 18.62], [3.663, 2.684, 16.304], [8.805, 1.463, 20.981], [8.789, 9.842, 18.498], [9.431, 8.642, 17.058], [3.56, 9.482, 22.744], [0.059, 7.038, 22.797], [0.11, 10.444, 19.196], [0.668, 8.4, 15.79], [5.313, 9.431, 20.788], [5.306, 1.459, 20.984], [7.081, 3.554, 17.619], [8.809, 8.184, 22.371], [7.055, 5.596, 21.271], [5.44, 9.546, 17.445], [6.912, 10.49, 14.873], [3.555, 0.347, 21.267], [7.045, 4.228, 22.748], [1.812, 9.432, 20.783], [6.29, 4.055, 14.357], [5.302, 2.934, 22.372], [7.116, 5.483, 19.23], [7.492, 8.242, 18.769], [5.472, 4.621, 18.362], [8.796, 4.183, 20.79], [7.059, 7.036, 22.798], [1.802, 4.181, 20.787], [8.725, 4.235, 18.621], [10.547, 4.228, 22.744], [3.551, 4.232, 22.745], [1.493, 5.196, 17.034], [6.146, 10.022, 10.988], [10.447, 3.652, 15.581], [5.455, 9.763, 15.435], [7.542, 4.022, 15.772], [0.555, 3.033, 13.823], [3.334, 2.152, 11.408], [3.481, 8.165, 18.842], [2.535, 5.124, 12.867], [7.035, 0.46, 19.154], [5.617, 8.039, 15.227], [6.441, 2.719, 13.091], [8.496, 7.133, 17.542], [8.504, 9.945, 15.717], [1.084, 9.187, 11.353], [9.149, 5.364, 16.985], [1.62, 9.349, 14.071], [3.184, 1.266, 9.757]]}, "run_times": ["melt and quench of 2 cells with the learned potential PET-MAD, 64 runs (161 atoms): 2,026 to 5,312 s each on 4 vCPUs (AMD EPYC, Intel Xeon).", "r²SCAN relaxation, 128 runs (161 atoms): 101 to 1,311 s each on 16 vCPUs (AMD EPYC, Intel Xeon).", "HSE06 single point, 4 runs (161 atoms): 416 to 1,036 s each on 16 vCPUs (AMD EPYC, Intel Xeon)."]}